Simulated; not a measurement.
{"formula": "PbGdAgS3", "space_group": "C2/m", "property": "band gap", "method": {"name": "HSE06, without phonons or spin–orbit coupling, but for the values that name the coupling", "program": "dft", "known_error": "In our tests on 56 compounds of Tl, Pb or Bi, HSE06 without spin–orbit coupling missed the measured gap by 0.5 eV on average, and was usually too wide."}, "notes": ["That is with the moments along c, and is only an estimate, since a magnet's band edges may be other states in the two methods.", "Coordinates of k are in the reciprocal axes of the conventional cell.", "The remaining notes are on the crystal's structure and ground state.", "r²SCAN can choose the wrong magnetic order, or give one to a crystal that really has none."], "structure": {"cell": {"a": 17.433, "b": 3.974, "c": 8.384, "beta": 103.99}, "sites": [["Ag", "4i", 0.0219, 0, 0.7118], ["Pb", "4i", 0.3672, 0, 0.9283], ["Gd", "4i", 0.336, 0, 0.4121], ["S", "2a", 0, 0, 0], ["S", "2d", 0, 0.5, 0.5], ["S", "4i", 0.172, 0, 0.3589], ["S", "4i", 0.1796, 0, 0.8216]], "relaxed_in": "r²SCAN", "starting_structure": "a calculated one from the Open Quantum Materials Database"}, "values": {"band_gap_eV": 1.99, "gap_type": "indirect, but nearly direct", "valence_top_at": "Γ", "conduction_bottom_at": "zone-boundary point k = (1, 0, 0)", "least_direct_gap_eV": 2.0, "least_direct_gap_at": "zone-boundary point k = (1, 0, 0)", "band_gap_with_spin_orbit_eV": 1.81}, "ground_state": {"method": "r²SCAN", "program": "dft", "energy_above_hull_meV_per_atom": 21, "band_gap_eV": 1.45, "band_gap_with_spin_orbit_eV": 1.27, "magnetic_order": "antiferromagnetic"}, "notes_on_the_results": {"notes": ["The gap with spin–orbit coupling is HSE06's, less the 0.18 eV that the coupling takes from the gap in r²SCAN on this structure."]}, "run_times": {"this_property": ["HSE06 single point with band energies (12 atoms, 36 k-points, bands at 5 k-points, spin-polarised): 1.8 min on 16 vCPUs (Intel Xeon)."]}}